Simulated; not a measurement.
{"formula": "YCuMgSe3", "space_group": "Cmcm", "property": "spin–orbit splittings at the band edges", "method": {"name": "r²SCAN with spin–orbit coupling", "program": "dft", "known_error": "In our tests on 11 semiconductors with no atom heavier than tellurium, r²SCAN's split-off energies were typically 5% under the measured ones (in Carrier and Wei, arXiv:cond-mat/0403409), while its gaps are usually too narrow, and its spin splittings have had only one test against measurement (Sakano et al., arXiv:1205.3005)."}, "notes": ["The bands, and so the gap, were made self-consistent with spin–orbit coupling, with no atom moved.", "The crystal has an inversion, which with time reversal keeps every level twofold, so no band's spins are split.", "Coordinates of k are in the reciprocal axes of the conventional cell.", "The remaining notes are on the crystal's structure and ground state.", "r²SCAN puts Cu's and Ag's filled d levels too high, so such a compound's gap is typically 0.6 to 1.1 eV too narrow, and can close."], "structure": {"cell": {"a": 3.85, "b": 12.762, "c": 10.687}, "sites": [["Y", "4a", 0, 0, 0], ["Cu", "4c", 0, 0.4804, 0.25], ["Mg", "4c", 0, 0.7684, 0.25], ["Se", "4c", 0, 0.1018, 0.25], ["Se", "8f", 0, 0.3532, 0.082]], "relaxed_in": "r²SCAN", "starting_structure": "a calculated one from the Open Quantum Materials Database"}, "values": {"r²SCAN_gap_without_the_coupling_eV": 1.34, "r²SCAN_gap_with_the_coupling_eV": 1.31, "valence_top_at": "Γ", "conduction_bottom_at": "near k = (0, 0.83, 0)", "valence_split_off_energy_eV": 0.19, "valence_spin_splitting_meV": 0, "valence_spin_splitting_coefficient_α_eV_Å": 0, "conduction_spin_splitting_meV": 0, "conduction_spin_splitting_coefficient_α_eV_Å": 0}, "ground_state": {"method": "r²SCAN", "program": "dft", "energy_above_hull_meV_per_atom": 104, "magnetic_order": "none"}, "notes_on_the_results": {"notes": ["Without the coupling, the valence edge at Γ has three levels within 269 meV. With it, the second pair of levels there lies 226 meV lower than the first, and the third 376 meV lower. That fits one threefold level which the crystal field has split, with a split-off energy of 192 meV, though the levels' orbitals weren't examined.", "Without the coupling, the conduction edge isn't a threefold level that lies clear of the other bands, so it gets no split-off energy."]}, "run_times": {"this_property": ["r²SCAN+SOC single point with band energies (12 atoms, 48 k-points, with a search for the band edges over many further k-points): 25 s on 16 vCPUs (Intel Xeon)."]}}